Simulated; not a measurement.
{"film": "amorphous In–Ga–Zn oxide (In:Ga:Zn = 3:1:1)", "defect": "one H in an oxygen vacancy", "method": "Plane-wave PAW DFT in VASP 6.6.1, with the potentials In_d, Ga_d_GW, Zn, O and H, at 450 eV, in a periodic amorphous cell of about 72 metal atoms, made self-consistent at the one k-point (¼, ¼, ¼). Each run begins with a rough one in PBEsol, which in a charged cell gives a BRMIX warning, as it starts from neutral atoms. Every run is a single point at a structure that r²SCAN relaxed in our DFT code, in a cell that a learned potential had quenched. A defect's structure is a minimum from a search about one site. It needn't be the lowest there, nor its charge the stable one. The cell has one defect for about 100 O, and a uniform background cancels any charge. Its O are matched to the perfect film's by the least movement, which also names any vacant site, and a distance from the defect is from the nearest of that site and its H. r²SCAN and LAK are meta-GGAs, and HSE06 is a screened hybrid. A shift is a core electron's binding energy, as XPS sees it, less its element's mean in the perfect cell. An initial-state shift has no hole, and is that of the depth of r²SCAN's 1s level, for the metals too. A shift with the hole comes from the cost in total energy of taking an electron from one atom's O 1s, In 3d, Ga 2p or Zn 2p shell and out of the cell, while the valence electrons relax, without spin, and the atoms and the other core electrons are held. That cost less the 1s level's depth is set against its mean over eight O, or two atoms of that metal, drawn at random from the perfect cell, and the difference is added to the initial-state shift. A defect's cell is aligned with the perfect one on the levels of the half of the atoms that lie furthest from the defect. The atoms described are any hydroxyl's O, the nearest metal to any H on metal and, where electrons are trapped, the nearby metal or pair of metals whose spheres gain most s electrons in r²SCAN. Beside an H, those must also match the metals that hold the electrons in our DFT code. If that leaves no O or no metal, the most changed one is added, which is that within 4 Å whose 1s level the defect moves most, up or down. In, Ga and Zn count as bonded to O within 2.65, 2.35 and 2.5 Å, and to H within 2.45, 2.2 and 2.25, and H to O within 1.3.", "film's_making": "The film is modelled by 8 cubic, periodic and stoichiometric cells of 168 atoms, with no surface and no hydrogen of their own. A learned potential cooled each from a melt, at 10 K/ps from 1,900 to 700 K, at no pressure. r²SCAN relaxed the cells to zero pressure, though a cube keeps a shear stress of about 1 GPa, and aged them: it put a vacancy (neutral, and +2) or a proton at each O, or a hydride beside each metal atom, relaxed, undid that and relaxed again, and kept any form that was over 0.04 eV lower with no O–O or metal–metal bond. A wider search can still find lower ones. A sputtered or ALD film isn't made so, and its structure may differ.", "known_errors": "An initial-state shift can have the wrong sign beside a defect: in our first 450 or so defects, r²SCAN's hole added 0.4 to 1.0 eV at a hydroxyl, and took 0.3 to 1.0 eV from a metal with trapped electrons, 0.2 ± 0.1 from a hydride's metal and 0.1 ± 0.2 from an O beside a vacancy. Beside a charged defect that was alone, with no free carriers, the shifts would be roughly 0.2 eV higher for each positive charge and lower for each negative one, which can be 100% of them, and that isn't added. The few drawn atoms leave the zero of the shifts with a hole unsure by about 0.04 eV, or 8% of a shift of 0.5 eV. In five defects' cells, a cutoff of 600 eV or four k-points moved r²SCAN's shifts by at most 0.01 eV, or 2% of their mean size. Between gases, such shifts were within about 5% of those of PySCF with all electrons, though each metal had only two or three gases. No larger cell was tried, and no second code has repeated a film.", "lab_check": "Against hydroxyls' measured O 1s shifts in eight crystalline hydroxides and oxyhydroxides, r²SCAN's were 14% (0.16 eV) off on average, mostly too small, which passes our bar of 25%. LAK's and HSE06's were 12% off. In amorphous InGaZnO₄, ZnGa₂O₄ and ZnAl₂O₄, seven separations of O 1s from a metal's line, less the same in that metal's own oxide, were 92% (0.23 eV) off in r²SCAN, which misses that bar, though the sources themselves scatter by 0.1 to 0.3 eV. The shifts of metal–metal bonds in GaSe and InSe had the right sign and were 33% too small, but are too few for a test. No shift at a vacancy or a hydride was checked.", "series": "XPS shifts: single H atoms in oxygen vacancies in amorphous In–Ga–Zn oxide (In:Ga:Zn = 3:1:1)", "cell": {"name": "cell 2, site 106", "atoms_with_no_defect": "In42 Ga14 Zn14 O98", "side_Å": 12.91, "film's_density_g/cm³": 6.27}, "charge": "+1", "hydrogen_is": "H on metal", "metals_about_the_vacant_site_in_the_perfect_film": "In3", "atoms_within_4_Å_of_the_defect_or_described_below,_by_their_numbers_in_this_cell,_xyz_in_Å": "the vacant site: 0.13 0.13 -0.09; H 167: 0.00 0.00 0.00; In 29: 0.97 -0.77 1.46; In 13: -1.53 -0.76 -0.99; In 33: 0.17 2.15 -0.99; O 153: -1.67 1.19 -1.79; O 164: -0.10 -1.34 -2.44; O 99: 2.86 -0.34 0.59; O 71: -0.83 -0.80 2.61; O 83: 1.43 1.33 -2.33; O 94: -2.91 0.38 0.21; O 98: -0.63 2.84 0.75; O 110: 1.39 1.28 2.39; O 163: 1.44 -2.65 0.46; O 162: 2.28 2.51 -0.03; In 9: 3.10 0.74 -1.24; O 119: -1.81 -2.74 -0.13; Zn 63: -1.64 -2.40 1.77; Ga 53: 0.49 2.85 2.23; In 35: 1.37 -2.73 -2.07; O 86: 2.84 -1.06 -2.69", "atoms": [{"line": "O 1s of atom 83", "is": "the most changed O within 4 Å", "neighbours_(and_how_many_O_each_metal_has)": "In at 2.01 Å (5 O), In at 2.06 Å (5 O), In at 2.08 Å (6 O)", "from_the_defect_Å": 2.86, "in_the_perfect_film": "In at 2.05 Å (6 O), In at 2.07 Å (5 O), In at 2.09 Å (6 O)", "moved_from_there_Å": 0.22, "initial-state_shift_in_r²SCAN_eV": -0.41, "of_which_the_change_from_the_perfect_film_eV": 0.26, "shift_with_the_hole_eV": {"r²SCAN": -0.34, "LAK": -0.34, "HSE06": -0.36}}, {"line": "In 3d of atom 29", "is": "the nearest metal to an H on metal", "neighbours": "O at 2.13, 2.14, 2.18, 2.22 and 2.29 Å; H at 1.91 Å; nearest metal Zn at 3.09 Å", "from_the_defect_Å": 1.91, "in_the_perfect_film": "O at 2.03, 2.15, 2.18, 2.21, 2.22 and 2.29 Å; nearest metal Zn at 3.10 Å", "moved_from_there_Å": 0.07, "initial-state_shift_in_r²SCAN_eV": 0.23, "of_which_the_change_from_the_perfect_film_eV": 0.66, "shift_with_the_hole_eV": {"r²SCAN": 0.07, "LAK": 0.09, "HSE06": 0.06}}], "other_atoms_within_4_Å": {"columns": "the atom (and its neighbours), its distance from the defect in Å, its initial-state shift in r²SCAN, and the change in that from the perfect film, in eV", "rows": ["In 13 (5 O and 1 H, was 6 O) 1.98 0.17 0.58", "In 33 (5 O and 1 H, was 6 O) 2.22 0.18 0.61", "O 153 (In3Ga) 2.70 0.04 0.24", "O 164 (In2Ga) 2.79 0.26 0.22", "O 99 (In4) 2.85 0.00 0.21", "O 71 (In2Zn2) 2.86 -0.11 0.14", "O 94 (InGa2) 2.94 0.01 0.19", "O 98 (In2Ga, was In2GaZn) 2.94 0.48 0.08", "O 110 (In3Ga) 3.01 0.58 0.17", "O 163 (In4) 3.05 -0.01 0.08", "O 162 (In3Zn) 3.21 -0.13 0.20", "In 9 (6 O) 3.24 -0.11 0.03", "O 119 (In3Zn) 3.28 0.52 0.05", "Zn 63 (4 O) 3.40 0.28 0.01", "Ga 53 (4 O) 3.59 0.16 0.04", "In 35 (6 O) 3.69 -0.02 0.03", "O 86 (In4) 3.93 0.03 0.00"]}, "initial-state_shifts_in_r²SCAN_of_the_cell's_97_O": {"mean_change_from_the_perfect_film_of_the_12_within_4_Å_eV": 0.15, "greatest_eV": {"here": 0.86, "at_the_same_sites_in_the_perfect_film": 0.88}, "number_over_+0.8_eV": {"here": 1, "at_the_same_sites_in_the_perfect_film": 1}}, "rough_addition_to_the_shifts_beside_the_defect_if_it_were_alone,_with_no_background_or_free_carriers,_as_a_point_charge_in_the_film's_calculated_static_permittivity_eV": 0.19, "mean_seconds_for_one_hole_on_16_vCPUs,_with_the_last_two_starting_from_r²SCAN's_orbitals": {"the start in PBEsol": 334, "r²SCAN": 495, "LAK": 576, "HSE06": 2958}, "run_times": ["r²SCAN ground state, with core levels and field gradients, in VASP, 2 runs (168 atoms): 664 to 975 s each on 16 vCPUs (AMD EPYC).", "single points with a core hole in r²SCAN, then LAK, then HSE06, in VASP, 2 runs (168 atoms): 4,093 to 4,638 s each on 16 vCPUs (AMD EPYC).", "LAK ground state, with core levels and field gradients, in VASP (168 atoms): 865 s on 16 vCPUs (AMD EPYC).", "HSE06 ground state, with core levels and field gradients, in VASP (168 atoms): 2,979 s on 16 vCPUs (Intel Xeon)."]}